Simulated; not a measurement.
{"step": "Ni(CH2CHCH2)2* → Ni(CH2CHCH2)(CH2CCH2)* + H*", "covered_by": "CH2CHCH2*, 3 in the cell, or 2.9 a nm²", "face": "δ-Ni₂Si(100)", "about": "Part of a network of reactions for the thermal atomic layer deposition of Ni2Si on itself. The slab was cut from the crystal at rev-vdW-DF2's lattice (a = 5.016, b = 3.715, c = 7.040 Å), and is 6.9 Å thick, with its lowest 44% of atoms held and Ni outermost. In rev-vdW-DF2 it had the lowest surface energy, by only 1 to 3%, of 57 endings of 9 low-index faces that aren't polar, each in its smallest cell, at chemical potentials midway between those of the film's equilibria with its two neighbouring solids. In rev-vdW-DF2's tests of this slab with Cl, CO and an adatom, a finer k-mesh than the energies' moved an energy of adsorption by up to 0.007 eV (0.5%), a wider cell (where the site was the same) by 0.009 eV (0.7%), and more held layers by 0.07 eV (5.0%), where the percentages are of those energies' mean size. The film is taken to be this form of the crystal, though it may grow in another, or be amorphous.", "method": "Plane-wave PAW DFT in our DFT code. rev-vdW-DF2 made the structures and vibrations, from starts that learned potentials proposed, and r²SCAN+rVV10, optB88-vdW and RPBE are single points on those structures. optB88-vdW is close kin to rev-vdW-DF2, so their agreement shows little. RPBE has no dispersion, so it binds large fragments too weakly, to the slab and to each other. A star marks what is adsorbed. Energies are electronic, with no zero-point energy unless they say so. PET-MAD ran with D3 dispersion. The slab is Ni48Si24, with its lowest 32 atoms held, in a cell of 1.05 nm² by 25 Å, with a dipole correction. Its k-mesh is 2×2 shifted for structures and 3×3 for energies, which are extrapolated from a Gaussian smearing of 0.2 eV. Each energy had a search for lower electronic states. rev-vdW-DF2's also tested for a magnet, and the other methods have spin only where it found one. In a bond or a structure the slab's atoms are marked (s) and the layer's (l), and z is from the slab's highest atom under the layer alone. Atoms count as bonded within 1.22 times the sum of their covalent radii plus 0.1 Å, and hollows of different stacking aren't told apart. Wavenumbers are with the slab held still, so by the reduced mass the stretch of a bond to one of its atoms is too low, by up to about half where that atom is much the lighter. The layer is held still too, so the stretch of a heavy atom's bond to one of its light atoms can be several times too low. The layer's copies are spectators, and whatever the equation names is added to them. Every structure has that same count, which stay whole on the slab but are arranged anew, and its energy is taken against the layer alone, as its own search arranged it, which needn't be the lowest way. What is added can squeeze the spectators into the rest of a small cell, which can cost more than on a wide face at this coverage. Only a metal atom that is added, bare or in a complex, may bond to spectators, and not if one of its ligands is their like. Any other bond to one counts as another species, and so as another step. Whether such a layer would form, or last at a process's temperature, isn't tested here. Each reactant and product is at its lowest found, in a cell of its own with the whole layer. But Ni(CH2CHCH2)2* was sought by landing the free molecule, so a lower form may lie behind a barrier. A path may pass through such a form, and the values still count from the given one.", "the_layer_alone_in_rev-vdW-DF2": {"copies_by_their_bonds": {"C to 1 Ni (×3)": 3}}, "search": "The learned potential PET-MAD began 18 scans and 40 guesses with the bonds half made, tried tops in 64 further arrangements of the spectators, and refined the lowest. A further search put DFT's top on the clean face among the spectators. DFT tried only the lowest few paths, and a lower one may exist. Moves between sites, of the spectators too, are taken to be faster than the step.", "known_errors": ["Against 15 barriers of small molecules on Ru, Rh, Ir and NiAl, derived from measurements (three are those of functionals that match molecular beams, one of them RPBE), the mean absolute error was 0.41 eV (46% of the mean size) in rev-vdW-DF2, 0.50 (55%) in r²SCAN+rVV10, 0.35 (39%) in optB88-vdW and 0.16 (18%) in RPBE. On average rev-vdW-DF2 put the 7 from the gas 0.56 eV (77%) too low, the 5 splittings on the surface 0.29 eV (31%) too low and the 3 recombinations 0.28 eV (22%) too high. In rev-vdW-DF2, 29 differences between them of over 0.2 eV (0.87 on average) were 58% off, and 86% had the right sign. So rev-vdW-DF2 missed our pass mark (0.2 eV and 25%, with differences under 50% off and 85% right in sign). RPBE met it. Trends between faces are barely tested. No measured case had a halogen, a precursor or a large ligand, or was on Mo or a silicide.", "In all 26 whole reactions that were checked against tabulated enthalpies (of metal halides, carbonyls and RuO₄), all four methods put the way from the gaseous precursor to the film too far uphill, by a mean 1.6 to 1.9 eV a molecule (47% to 57% of the mean size). Their spread doesn't show this error, and how it's shared among the steps is unknown.", "That check is of clean faces. Among spectators only two values were checked, water's binding among O on Ru and CO's barrier to burning among O on Rh (with 0.44 of a layer, against the measured 0.5), and the mean absolute error was 0.18 eV (20% of the mean size) in rev-vdW-DF2, 0.33 (37%) in r²SCAN+rVV10, 0.18 (21%) in optB88-vdW and 0.27 (30%) in RPBE. These are too few for a pass.", "A lower arrangement may exist. A fragment that is no step's reactant has seldom had such a start.", "Of 161 random states and tops on covered faces, a search twice as long from another seed found one lower by over 0.1 eV for 29 (18%), by 1.12 eV at most, and only a higher one for 25. It found one for 1 of the 2 that had none.", "In 14 random cases with no spin in the narrower cells, VASP's r²SCAN+rVV10 gave the saddles' heights over their two ends within 0.008 eV of this program's on average (1.0% of their mean size), and 0.04 eV at worst."], "outcome": "The top is a saddle that was converged on DFT's forces, with a negative curvature along its mode. DFT relaxations from its two sides gave the structures before and after it. Those could stop at 0.05 eV/Å, so either may be a shelf and no true minimum.", "top_above_the_reactants_eV": {"covered": {"rev-vdW-DF2": 1.24, "r²SCAN+rVV10": 1.08, "optB88-vdW": 1.39, "RPBE": 1.29, "range": "0.31 eV, 25% of their mean size (0.31 eV without RPBE)"}, "clean": {"rev-vdW-DF2": 0.98, "r²SCAN+rVV10": 0.97, "optB88-vdW": 1.05, "RPBE": 1.13}}, "top_above_the_free_molecule_eV": {"covered": {"rev-vdW-DF2": 0.39, "r²SCAN+rVV10": 0.07, "optB88-vdW": 0.47, "RPBE": 2.63, "range": "2.56 eV, 288% of their mean size (0.40 eV without RPBE)", "signs": "agree"}, "clean": {"rev-vdW-DF2": -2.07, "r²SCAN+rVV10": -2.4, "optB88-vdW": -1.87, "RPBE": -0.24}}, "rise_of_the_top_from_the_clean_face_eV": {"rev-vdW-DF2": 2.46, "r²SCAN+rVV10": 2.47, "optB88-vdW": 2.35, "RPBE": 2.87, "range": "0.52 eV, 20% of their mean size (0.12 eV without RPBE)", "signs": "agree"}, "entrance": "PET-MAD pressed the molecule through the layer onto the slab and lifted it off in several ways, and DFT relaxed only the highest point of the lowest one or two, with the height of its centre held and springs that keep its bonds from stretching far, which can raise it. A point whose layer then moved by over 0.8 Å is passed over, so the easiest way in may be lower. It lay 2.5 Å from the slab, and at 0.09 eV against the free molecule in rev-vdW-DF2. So no clear barrier over the gas was seen, but the potential may hide one further in. The layer moved by up to 0.7 Å in that relaxation, so a point further in may lie higher.", "rates": {"about": "By transition-state theory, at kT/h over the highest in free energy of the top and the two sides, with no tunnelling, diffusion or count of equivalent paths. Where two fragments meet, a constant is per site, and is to be multiplied by both coverages. The adsorbate's atoms vibrate harmonically on a rigid slab, with imaginary modes and those under 50 cm⁻¹ raised to that, which understates the entropy of what is loosely bound. They leave out the layer's own vibrations and the entropy of its arrangements. The products apart have no energy here, so no rise to them is counted.", "°C": [200, 300, 400], "forward": {"rev-vdW-DF2_zero_point_change_to_the_top_eV": -0.19, "rev-vdW-DF2_prefactor_over_the_top_at_300_°C_per_s": "1.6e+12", "log10_rate_constant_per_s": {"rev-vdW-DF2": [1.0, 3.0, 4.4], "r²SCAN+rVV10": [2.6, 4.3, 5.6], "optB88-vdW": [-0.7, 1.6, 3.2], "RPBE": [0.4, 2.5, 4.0], "range": [3.3, 2.7, 2.4], "range_without_RPBE": [3.3, 2.7, 2.4]}}, "from_the_gas": {"about": "Of an ideal gas that is trapped at every collision, and then either leaves or takes this step, on 15 sites a nm². It assumes a free way to where the path begins, which may be a ready hole in the layer, so the real chance may be orders of magnitude lower.", "collisions_per_site_and_s_at_10_Pa": [6800.0, 6200.0, 5700.0], "log10_chance_per_collision_if_the_way_in_is_free": {"rev-vdW-DF2": [-8.6, -7.9, -7.4], "r²SCAN+rVV10": [-5.1, -5.1, -5.0], "optB88-vdW": [-9.4, -8.7, -8.1], "RPBE": [-32.4, -27.6, -24.2], "range": [27.3, 22.5, 19.2], "range_without_RPBE": [4.3, 3.6, 3.1]}}}, "in_rev-vdW-DF2": {"apart": {"Ni(CH2CHCH2)2*": "Ni to 3 Ni and 2 Si; C to 1 Ni (×2)", "H*": "H to 2 Ni"}, "along_the_path": {"before": {"eV_against_the_top_on_the_structures_mesh": -0.79, "parting_C13–H14_Å": 1.09, "bonded": "Ni to 4 Ni and 1 Si; C to 1 Ni (×3)"}, "top": {"eV_against_the_top_on_the_structures_mesh": 0.0, "parting_C13–H14_Å": 1.5, "bonded": "Ni to 2 Ni and 1 Si; C to 1 Ni (×3); H to 1 Ni"}, "after": {"eV_against_the_top_on_the_structures_mesh": -0.27, "parting_C13–H14_Å": 2.22, "bonded": "Ni to 2 Ni and 1 Si; C to 1 Ni (×3); H to 2 Ni and 1 Si"}}, "at_the_top": {"bonds_to_the_slab_Å": {"Ni1–Si(s)": [2.32], "Ni1–Ni(s)": [2.57, 2.69], "C7–Ni(s)": [1.99], "C13–Ni(s)": [1.93], "H14–Ni(s)": [1.61], "C15–Ni(s)": [2.02]}, "own_bonds_Å": {"Ni1–C2": 2.11, "Ni1–C5": 2.03, "C2–C5": 1.4, "C5–C7": 1.45, "Ni1–C10": 2.07, "Ni1–C13": 2.05, "C10–C13": 1.39, "C13–C15": 1.42}, "bader_charge_e": -0.43, "bader_charges_e": {"Ni1": 0.29, "C2": -0.14, "C5": -0.08, "C7": -0.17, "C10": -0.07, "C13": -0.3, "C15": -0.12}, "work_function_eV": {"the_layer_alone": 4.24, "with_it": 3.84}, "wavenumbers_cm-1": "797i 85 98 126 136 151 172 221 247 296 320 329 375 380 393 407 421 492 548 644 690 703 748 830 836 859 870 930 944 969 1004 1017 1046 1164 1229 1372 1377 1397 1412 1479 1486 1515 2981 2984 3009 3019 3023 3076 3095 3113 3114", "to_the_nearest_spectators_Å": ["H9–H(l) 1.67", "H8–H(l) 1.97", "C2–H(l) 2.40"], "structure_Å": "Ni1 0.00 0.00 1.16; C2 1.55 -0.58 2.47; H3 2.33 -1.00 1.84; H4 1.86 0.19 3.17; C5 0.37 -1.28 2.69; H6 -0.26 -0.98 3.54; C7 -0.07 -2.43 1.92; H8 -1.04 -2.79 2.25; H9 0.64 -3.26 1.85; C10 -0.89 1.35 2.46; H11 -0.54 2.31 2.08; H12 -0.73 1.17 3.53; C13 -1.85 0.60 1.79; H14 -2.11 1.57 0.68; C15 -2.87 -0.38 1.98; H16 -2.59 -1.42 2.14; H17 -3.81 -0.08 2.45; Si(s) -0.36 -0.19 -1.13; Ni(s) 1.85 -0.51 -0.73; Ni(s) 0.11 -2.27 -0.06; Ni(s) -2.57 0.16 0.05; H(l) 2.02 -4.07 2.35; H(l) -2.59 -3.79 1.54; H(l) 2.78 1.24 1.49"}}, "notes": ["The two faces' tops are bound in unlike ways, so their difference includes a change of path.", "In RPBE the reactant lies above the free molecule at this structure, so barriers and rates from that state mean little there."], "run_times": ["a search for a fragment's layers with the learned potential PET-MAD (152 atoms): 7,235 s on 16 vCPUs (AMD EPYC).", "anneals by molecular dynamics, and relaxations with a learned potential, and not DFT (96 atoms): 108 s on one shared H100.", "relaxations with a learned potential, and not DFT (96 atoms): 2 s on one shared H100.", "rev-vdW-DF2 relaxation of a slab in our DFT code, 5 runs (96 atoms): 134 to 288 s each on 16 vCPUs (AMD EPYC).", "rev-vdW-DF2 single point on a slab in our DFT code, with a search for lower electronic states, 3 runs (96 to 113 atoms): 38 to 431 s each on 16 vCPUs (AMD EPYC).", "a search for a fragment's poses with the learned potential PET-MAD (89 atoms): 1,311 s on 16 vCPUs (AMD EPYC).", "a search for a step's saddles with the learned potential PET-MAD, 3 runs (89 to 113 atoms): 449 to 2,269 s each on 16 vCPUs (AMD EPYC, Intel Xeon).", "a search for a fragment's poses among spectators with the learned potential PET-MAD (113 atoms): 1,464 s on 16 vCPUs (AMD EPYC).", "rev-vdW-DF2 search for a saddle and its ends in our DFT code, with the learned potential PET-MAD choosing the steps, 3 runs (113 atoms): 451 to 1,285 s each on 16 vCPUs (AMD EPYC, Intel Xeon).", "r²SCAN+rVV10 single point on a slab in our DFT code, with a search for lower electronic states, 2 runs (96 to 113 atoms): 151 to 183 s each on 16 vCPUs (AMD EPYC).", "optB88-vdW single point on a slab in our DFT code, with a search for lower electronic states, 2 runs (96 to 113 atoms): 65 to 141 s each on 16 vCPUs (AMD EPYC, Intel Xeon).", "RPBE single point on a slab in our DFT code, with a search for lower electronic states, 2 runs (96 to 113 atoms): 43 to 63 s each on 16 vCPUs (AMD EPYC).", "rev-vdW-DF2 force constants of an adsorbate by finite differences in our DFT code, 3 runs (113 atoms): 421 to 806 s each on 16 vCPUs (AMD EPYC)."]}